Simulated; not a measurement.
{"formula": "Na2LiPaSe4", "space_group": "P2/m", "property": "effective masses", "method": {"name": "r²SCAN+rVV10 without spin–orbit coupling or phonons, as the bare bands' conductivity masses, averaged over each edge's carriers at 300 K", "program": "The DFT code and BoltzTraP2 26.3.1"}, "notes": ["A carrier's mass is the harmonic mean over directions.", "The distance to the next band is the least at one k-point, among the states within 0.1 eV of the edge.", "Values are capped at 50 mₑ. A heavier mass is only rough, and the interpolation's noise can make it far too light.", "In reality an actinide's 5f bands are much changed by spin–orbit coupling and by correlation, which are left out, so the figures for any edge that is made of them are only a rough guide.", "Coordinates of k are in the reciprocal axes of the conventional cell.", "The remaining notes are on the crystal's structure and ground state.", "Few compounds of Pa have been made, so a missing competing phase is likelier than usual.", "The gap in r²SCAN+rVV10 is typically 20 to 30% too narrow, by our tests.", "With spin–orbit coupling a gap in r²SCAN+rVV10 is usually too narrow, so it needn't be nearer the real one than the gap without."], "caution": "Some of these results are doubtful; see the notes after them.", "values": {"electron_mass_mₑ": 9.6, "electron_masses_by_direction_mₑ": {"along b": 4.4, "along [101]": 12, "at 2° from [10−1]": "over 50"}, "electron_density_of_states_mass_mₑ": 11, "effective_density_of_conduction_states_at_300_K_per_cm3": 9.7e+20, "conduction_bottom_at": "zone-boundary point k = (0.5, 0.5, −0.5)", "distance_to_the_next_conduction_band_eV": 0.07, "hole_mass_mₑ": 1.3, "hole_masses_by_direction_mₑ": {"at 15° from [10−1]": 0.83, "at 13° from [101]": 1.8, "along b": 2.1}, "hole_density_of_states_mass_mₑ": 4.0, "effective_density_of_valence_states_at_300_K_per_cm3": 2e+20, "valence_top_at": "near k = (0.32, 0.17, 0.35)", "distance_to_the_next_valence_band_eV": 0.17}, "structure": {"cell": {"a": 6.837, "b": 4.17, "c": 7.143, "beta": 108.16}, "sites": [["Na", "1a", 0, 0, 0], ["Na", "1e", 0.5, 0.5, 0], ["Li", "1f", 0, 0.5, 0.5], ["Pa", "1g", 0.5, 0, 0.5], ["Se", "2m", 0.2535, 0, 0.7273], ["Se", "2n", 0.2579, 0.5, 0.2739]], "relaxed_in": "r²SCAN+rVV10", "starting_structure": "a calculated one from the Alexandria database"}, "ground_state": {"method": "r²SCAN+rVV10", "program": "dft", "energy_above_hull_meV_per_atom": 23, "magnetic_order": "none"}, "notes_on_the_results": {"notes": ["Electrons, whose edge lies at the zone-boundary point k = (0.5, 0.5, −0.5): 4.39 mₑ along b, 12.4 along [101] and 270 at 2° from [10−1], with a harmonic mean of 9.61. Their density-of-states mass, with all bands and valleys, is 11.5 mₑ. At the edge's own wavevector, the next band lies 0.14 eV higher. Among the states within 0.1 eV of the edge, that vertical distance falls to about 0.07 eV.", "HSE06 puts the conduction bottom near k = (0.4, 0.38, −0.35), so the electrons' masses may differ from these."], "on_the_method": {"known_error": "We have no test on bands as narrow as its electrons', whose masses depend strongly on the functional, and whose real carriers often hop as small polarons."}}, "run_times": {"this_property": ["r²SCAN+rVV10 single point with band energies, 2 runs (8 atoms, 54 k-points): 8 s (bands at 1 k-point) and 19 s (bands at 78 k-points) on 4 vCPUs (Intel Xeon).", "r²SCAN+rVV10 single point with band energies, 4 runs (8 atoms, 54 k-points): from 6 s (bands at 320 k-points) to 17 s (bands at 281 k-points) on 16 vCPUs, summing to 40 s.", "BoltzTraP2, band interpolation and Boltzmann transport (8 atoms, 8 bands, 581 irreducible k-points): 8 s on 4 vCPUs (Intel Xeon).", "Together these used 13 vCPU-minutes."]}}